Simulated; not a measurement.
{"formula": "ScTiPt2", "space_group": "Pmma", "property": "magnetic ground state among collinear orders", "method": {"name": "r²SCAN", "program": "dft", "known_error": "On metals with no moment on V to Ni or in an f shell in our tests, it told rightly whether a magnet has a net moment or is an antiferromagnet in 4 of 7, gave moments to 7 of 18 that have no magnetic order, and made weak magnets' moments several times too large. Its competing phases and elements may have used any of our builds. Put on one zero, their energies agreed within 0.13 meV per atom in nine of ten, but about one magnetic run in fifty ended in another state."}, "notes": ["The moments are spins alone, and a site's is that within a sphere whose radius is about 0.4 of its atom's shortest bond.", "The values with spin–orbit coupling rest on a further run, with no atom moved and the spins started along c. All the others leave it out."], "caution": "Some of these results are doubtful; see the notes after them.", "structure": {"cell": {"a": 6.879, "b": 2.893, "c": 6.653}, "sites": [["Sc", "2e", 0.25, 0, 0.0112], ["Ti", "2e", 0.25, 0, 0.4625], ["Pt", "4j", 0.0355, 0.5, 0.727]], "relaxed_in": "r²SCAN", "starting_structure": "a calculated one from the Alexandria database"}, "values": {"magnetic_order": "antiferromagnetic", "kind_of_order_is_decided_in_this_method": false, "net_moment_μB_per_formula_unit": 0.0, "site_moments_μB": {"Ti": [0.33, -0.33]}, "with_spin_orbit": {"sizes_of_spin_moments_μB": {"Ti": 0.31}}, "without_it_on_the_same_k_points": {"sizes_of_spin_moments_μB": {"Ti": 0.33}}, "list_of_orders": [{"order": "the ground state's order (spins opposed in all of the Ti–Ti pairs at 3.47 Å and none at 6.66 Å)", "energy_meV_per_magnetic_atom": -0.4}, {"order": "spins opposed in half of the Ti–Ti pairs at 3.47 Å and none at 6.66 Å", "energy_meV_per_magnetic_atom": -0.3}, {"order": "parallel spins", "energy_meV_per_magnetic_atom": 0}, {"order": "spins opposed in half of the Ti–Ti pairs at 3.47 Å and all at 6.66 Å", "energy_meV_per_magnetic_atom": 1.2}]}, "ground_state": {"method": "r²SCAN", "program": "dft", "energy_above_hull_meV_per_atom": 56}, "notes_on_the_results": {"notes": ["By their coarse meshes of k-points, the list's energies can be several meV off.", "The magnetic order is undecided, since the lowest states are too close to rank with confidence. One of them has a net moment of 0.4 μB per formula unit, and the values are for another. Spins are parallel out to 2.89 Å, and opposed in all of the Ti–Ti pairs at 3.48 Å and in all at 4.52 Å. The spins form alternating (100) layers, 3.4 Å apart. DFT often gives a metal weak moments that the real one lacks, so this one's may not be real.", "This is the lowest state found from 13 collinear starts. The list's distances and energies, per Ti, are from rougher runs with fewer k-points, on the structure relaxed from parallel spins. With the two compared states relaxed and with the full k-points, this state lies 1.0 meV per Ti below parallel spins. The list leaves out further states, from +1.5 up."]}}